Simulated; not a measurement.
{"material": "an amorphous solid of 50.0% C, 50.0% Si by atoms, at 2.86 g/cm³", "nominal_atomic_percent": {"C": 50.0, "Si": 50.0}, "how_its_cells_were_made": "Learned potentials (NEPs) cooled 6 melts of about 100 atoms (starting temperature 3700 to 3900 K) at 32 to 140 K/ps, at the stated density. Of several coolings of each, the amorphous one of lowest energy was annealed by the learned potential PET-MAD. The amorphous ones were 5 from the NEP fitted to PBEsol. VASP, in r²SCAN+rVV10 without spin, then relaxed each glass's atoms at 0 K. Springs hindered gas molecules from forming while it was hot. The density is an input. So fast a quench leaves far more dangling bonds than a real film has, and the composition may really crystallise or unmix.", "remarks": ["Some of these results are doubtful; see the notes after them."], "cell": "Number 4 of 5. One cell's values scatter about the glass's.", "atoms_in_the_cell": {"C": 50, "Si": 50}, "structure": {"method": "A learned potential's quench, last relaxed in r²SCAN+rVV10 by our DFT code.", "cubic_cell_side_angstrom": 10.519, "positions_angstrom": {"C": [[9.8, 9.42, 10.16], [4.01, 7.99, 0.12], [1.77, 7.25, 2.02], [2.37, 0.14, 4.91], [6.3, 2.32, 9.21], [3.41, 2.05, 10.01], [2.77, 8.37, 2.69], [9.34, 2.9, 8.88], [3.67, 3.07, 4.7], [1.48, 0.52, 7.96], [5.68, 4.08, 6.93], [2.78, 3.47, 7.76], [5.5, 0.79, 3.97], [3.55, 6.38, 7.66], [7.6, 9.21, 4.84], [4.6, 8.9, 5.92], [6.57, 3.91, 4.17], [8.76, 4.52, 6.29], [0.6, 2.35, 4.85], [5.11, 0.3, 0.77], [0.31, 8.16, 4.33], [8.54, 6.2, 9.19], [2.6, 1.56, 2.31], [1.81, 10.27, 0.37], [6.62, 8.85, 9.17], [7.58, 4.92, 1.43], [4.72, 5.96, 2.22], [9.61, 7.4, 6.49], [5.05, 3.22, 1.59], [4.37, 1.23, 6.98], [6.09, 8.64, 2.08], [9.87, 4.99, 3.48], [1.37, 5.22, 5.58], [2.7, 5.4, 10.35], [0.22, 10.34, 2.79], [10.4, 2.45, 1.33], [9.02, 7.67, 1.94], [4.14, 6.01, 5.05], [2.17, 4.42, 2.68], [9.91, 0.1, 5.84], [7.37, 1.6, 6.38], [0.23, 8.23, 9.49], [8.02, 0.26, 2.12], [8.34, 1.28, 3.36], [6.52, 9.66, 7.96], [7.31, 6.43, 4.12], [10.42, 5.11, 0.59], [5.63, 5.54, 9.71], [6.61, 6.86, 6.93], [0.51, 5.56, 8.31]], "Si": [[10.5, 7.02, 2.91], [10.39, 4.18, 5.11], [8.54, 2.04, 1.62], [0.97, 0.98, 1.63], [10.0, 0.98, 4.13], [8.1, 6.29, 5.9], [9.39, 9.5, 1.6], [9.41, 8.9, 5.41], [2.94, 1.54, 8.22], [2.37, 8.59, 0.85], [2.3, 1.85, 4.18], [5.04, 5.8, 6.67], [5.85, 4.02, 8.71], [4.16, 3.02, 6.54], [6.07, 1.05, 7.69], [7.22, 0.61, 4.72], [0.33, 4.18, 2.16], [0.97, 6.13, 10.04], [5.54, 9.1, 0.2], [4.18, 0.05, 5.41], [9.32, 4.62, 8.13], [5.82, 4.97, 1.07], [1.09, 0.66, 6.2], [6.35, 8.62, 6.27], [0.11, 3.36, 10.2], [0.93, 9.97, 9.3], [9.93, 7.11, 8.28], [7.5, 8.02, 3.19], [2.83, 4.76, 4.5], [5.57, 5.68, 3.93], [6.11, 10.47, 2.32], [2.03, 5.12, 7.33], [7.18, 3.5, 5.93], [8.78, 6.01, 0.6], [0.9, 7.08, 5.69], [5.17, 2.02, 0.11], [3.27, 3.15, 1.99], [2.44, 3.62, 9.61], [2.86, 5.76, 1.67], [1.58, 9.39, 3.71], [7.97, 4.91, 3.2], [3.36, 7.55, 6.11], [8.37, 10.21, 9.24], [6.89, 6.87, 8.8], [8.02, 2.03, 9.86], [4.48, 7.77, 2.1], [3.28, 0.7, 0.8], [8.95, 0.99, 7.22], [5.33, 2.67, 3.61], [3.95, 6.45, 9.5]]}}, "density": {"method": "It's an input.", "g_per_cm3": 2.86}, "pressure": {"method": "The static pressure at that density, in r²SCAN+rVV10 by our DFT code.", "known_error": "It was within 1.5 GPa of VASP's in 19 films. It depends on the quench, and isn't a prediction of a deposited film's stress.", "gpa": -5.3}, "thermal_conductivity": {"method": "Calculated by the harmonic theory of Allen and Feldman, in r²SCAN+rVV10 without spin, by our plane-wave PAW DFT code. That relaxed the cell's atoms again at its volume, to 0.003 eV/Å, and found its force constants by perturbation theory, at 500 eV and the k-point (¼, ¼, ¼). They were interpolated to 4×4×4 wavevectors, with the long-ranged forces of the Born charges. A mode's diffusivity sums its couplings to the others by the heat flux, and we gave that sum's delta function a Gaussian's standard deviation of 1.7 meV, which is four spacings of the lower half of the modes. The modes have Bose–Einstein statistics, and the structure is frozen at every temperature. Anharmonicity, the long free paths of sound waves, any electrons' heat and a film's interfaces are left out.", "known_error": "It failed its check, and can read far too low. For 17 films of silicon nitride, silicon and carbon at room temperature, it gave a median 0.7 of the measured value, and 0.4 to 1.0 for eight in ten. It told them apart no better than one constant does. Hydrogenated silicon came out at a third of the measured value, and a bulk diamond-like carbon at under a tenth. Three carbon films read 0.8 to 1.5 at room temperature, and 0.4 to 0.9 at 100 K.", "cautions": ["Some of these results are doubtful; see the notes after them."], "at_300_k_w_per_m_k": 1.42, "along_x_y_and_z_at_300_k_w_per_m_k": [1.47, 1.37, 1.43], "by_temperature_w_per_m_k": {"100 K": 0.534, "150 K": 0.88, "200 K": 1.13, "250 K": 1.3, "300 K": 1.42, "400 K": 1.57, "500 K": 1.66, "600 K": 1.71}, "notes_on_the_results": {"cautions": ["In this cell, halving or doubling the Gaussian changes the value at 300 K by 10%.", "In this cell, halving or doubling the Gaussian changes the value at 100 K by 22%."]}}, "dielectric_response": {"method": "Perturbation theory in r²SCAN+rVV10 by our DFT code, on a shifted 2×2×2 mesh, with the ions' part from the harmonic modes at Γ. One soft mode can dominate that part in a cell.", "known_error": "These weren't checked against measurements, and defect levels in a quenched cell's gap can inflate them. In 16 cells the electronic constant was a median 7% above that of a method in VASP, and the static one 11%.", "electronic_dielectric_constant": 8.84, "static_dielectric_constant": 14.6, "mean_born_charges_e": {"C": -2.72, "Si": 2.72}}, "notes_on_the_results": {"remarks": ["1 of the 6 melts ended with crystallites or stacked layers, and is left out."]}, "run_times": ["r²SCAN+rVV10 relaxation, perturbation theory with a field and Allen–Feldman sums in our DFT code (100 atoms): 642 s on 16 vCPUs (AMD EPYC)."]}